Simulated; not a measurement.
{"step": "CH2CHN(CH2)CH2* → CH2CHNCH2* + CH2*", "face": "NiSi₂(111)", "about": "Part of a network of reactions for the thermal atomic layer deposition of NiSi2 on itself. The slab was cut from the crystal at rev-vdW-DF2's lattice (a = 5.437 Å), and is 10.9 Å thick, with its lowest 50% of atoms held and Si outermost. In rev-vdW-DF2 it had the lowest surface energy of 18 endings of 9 low-index faces that aren't polar, each in its smallest cell, at chemical potentials midway between those of the film's equilibria with its two neighbouring solids. In rev-vdW-DF2's tests of this slab with Cl, CO and an adatom, a finer k-mesh than the energies' moved an energy of adsorption by up to 0.02 eV (2.5%), a wider cell (where the site was the same) by 0.009 eV (1.1%), and more held layers by 0.01 eV (1.2%), where the percentages are of those energies' mean size.", "method": "Plane-wave PAW DFT in our DFT code. rev-vdW-DF2 made the structures and vibrations, from starts that learned potentials proposed, and r²SCAN+rVV10, optB88-vdW and RPBE are single points on those structures. optB88-vdW is close kin to rev-vdW-DF2, so their agreement shows little, and RPBE has no dispersion, so it binds large fragments too weakly. A star marks what is adsorbed. Each fragment is alone in its cell on a clean face, where a film that grows is crowded and rough. Energies are electronic, with no zero-point energy unless they say so. The slab is Ni36Si72, with its lowest 54 atoms held, in a cell of 1.15 nm² by 27.5 Å, with a dipole correction. Its k-mesh is 2×2 shifted for structures and 3×3 shifted for energies, which are extrapolated from a Gaussian smearing of 0.2 eV. Each energy had a search for lower electronic states. rev-vdW-DF2's also tested for a magnet, and the other methods have spin only where it found one. Wavenumbers are with the slab held still, so by the reduced mass the stretch of a bond to one of its atoms is too low, by up to about half where that atom is much the lighter. Reactants and products are each at their lowest found, and apart, from runs that aren't among those timed here. Atoms count as bonded within 1.22 times the sum of their covalent radii plus 0.1 Å, and hollows of different stacking aren't told apart.", "search": "The learned potential PET-MAD began 18 scans and 40 guesses with the bonds half made, and refined the lowest, which it also tried at 24 other places. Another learned potential climbed from 32 copies of the lowest tops. DFT tried 3 of the lowest paths, and a lower one may exist. Moves between sites and conformers are taken to be faster than the step. One calculator jumped between all these structures, which is the likely cause of any warning on its trajectory's energy.", "known_errors": ["Against 15 barriers of small molecules on Ru, Rh, Ir and NiAl, derived from measurements (three are those of functionals that match molecular beams, one of them RPBE), the mean absolute error was 0.41 eV (46% of the mean size) in rev-vdW-DF2, 0.50 (55%) in r²SCAN+rVV10, 0.35 (39%) in optB88-vdW and 0.16 (18%) in RPBE. On average rev-vdW-DF2 put the 7 from the gas 0.56 eV (77%) too low, the 5 splittings on the surface 0.29 eV (31%) too low and the 3 recombinations 0.28 eV (22%) too high. In rev-vdW-DF2, 29 differences between them of over 0.2 eV (0.87 on average) were 58% off, and 86% had the right sign. So rev-vdW-DF2 missed our pass mark (0.2 eV and 25%, with differences under 50% off and 85% right in sign). RPBE met it. Trends between faces are barely tested. No measured case had a halogen, a precursor or a large ligand, or was on Mo or a silicide.", "A random 162 steps were searched again on PET-MAD alone, about three times as hard and from another seed. In rev-vdW-DF2 its top was over 0.1 eV lower (about 14% of a typical barrier) in 24, and that much higher in 11. Only 10 of the lower ones were converged saddles that lead to the products, and those were at most 0.5 eV lower.", "As a test of the program alone, VASP made r²SCAN+rVV10 single points on the same structures for 1099 steps of smaller fragments without spin. Its barriers differed from our DFT code's by a mean 0.004 eV (0.6% of their mean size), and by at most 0.03."], "outcome": "The top is a saddle that was converged on DFT's forces, with a negative curvature along its mode. DFT relaxations from its two sides gave the structures before and after it. Those could stop at 0.05 eV/Å, so either may be a shelf and no true minimum.", "top_above_the_reactants_eV": {"rev-vdW-DF2": 1.44, "r²SCAN+rVV10": 1.48, "optB88-vdW": 1.36, "RPBE": 1.39, "range": "0.12 eV, 8% of their mean size (0.12 eV without RPBE)"}, "reaction_energy_eV": {"rev-vdW-DF2": 0.61, "r²SCAN+rVV10": 0.62, "optB88-vdW": 0.54, "RPBE": 0.5, "range": "0.12 eV, 21% of their mean size (0.08 eV without RPBE)", "signs": "agree"}, "rates": {"about": "By transition-state theory, at kT/h over the highest in free energy of the top and the two sides, with no tunnelling, diffusion or count of equivalent paths. Where two fragments meet, a constant is per site, and is to be multiplied by both coverages. The adsorbate's atoms vibrate harmonically on a rigid slab, with imaginary modes and those under 50 cm⁻¹ raised to that, which understates the entropy of what is loosely bound.", "°C": [200, 300, 400], "forward": {"rev-vdW-DF2_zero_point_change_to_the_top_eV": -0.14, "rev-vdW-DF2_prefactor_over_the_top_at_300_°C_per_s": "2.3e+13", "log10_rate_constant_per_s": {"rev-vdW-DF2": [-0.6, 1.9, 3.7], "r²SCAN+rVV10": [-1.1, 1.5, 3.4], "optB88-vdW": [0.2, 2.6, 4.3], "RPBE": [-0.1, 2.3, 4.0], "range": [1.3, 1.1, 0.9], "range_without_RPBE": [1.3, 1.1, 0.9]}}, "backward": {"rev-vdW-DF2_zero_point_change_to_the_top_eV": -0.01, "rev-vdW-DF2_prefactor_over_the_top_at_300_°C_per_s": "4.1e+12", "log10_rate_constant_per_s": {"rev-vdW-DF2": [3.9, 5.4, 6.5], "r²SCAN+rVV10": [3.6, 5.2, 6.3], "optB88-vdW": [4.0, 5.5, 6.6], "RPBE": [3.2, 4.8, 6.0], "range": [0.8, 0.7, 0.6], "range_without_RPBE": [0.4, 0.3, 0.3]}}}, "in_rev-vdW-DF2": {"apart": {"CH2CHN(CH2)CH2*": "C to 1 Si (×3)", "CH2*": "C to 1 Ni and 1 Si", "CH2CHNCH2*": "C to 1 Si (×2)"}, "along_the_path": {"before": {"eV_against_the_top_on_the_structures_mesh": -1.44, "parting_N6–C10_Å": 1.46, "bonded": "C to 1 Si (×3)"}, "top": {"eV_against_the_top_on_the_structures_mesh": 0.0, "parting_N6–C10_Å": 2.3, "bonded": "C to 1 Si (×3)"}, "after": {"eV_against_the_top_on_the_structures_mesh": -0.5, "parting_N6–C10_Å": 2.71, "bonded": "C to 1 Si (×2); C to 1 Ni and 1 Si"}}, "at_the_top": {"bonds_to_the_slab_Å": {"C1–Si(s)": [1.98], "C7–Si(s)": [1.97], "C10–Si(s)": [1.82]}, "own_bonds_Å": {"C1–C4": 1.46, "C4–N6": 1.29, "N6–C7": 1.43}, "bader_charge_e": -1.67, "bader_charges_e": {"C1": -0.54, "C4": 0.62, "N6": -1.07, "C7": -0.22, "C10": -0.75}, "work_function_eV": {"clean": 4.74, "with_it": 4.19}, "largest_move_of_a_slab_atom_Å": 0.1, "wavenumbers_cm-1": "158i 112 120 141 213 275 299 317 446 505 537 547 583 732 747 773 848 890 936 1016 1052 1103 1120 1162 1310 1324 1394 1405 1577 2867 2911 2980 2990 3025 3049 3118", "structure_Å": "C1 0.00 0.00 1.98; H2 -0.77 -0.73 2.26; H3 0.99 -0.30 2.34; C4 -0.36 1.39 2.27; H5 0.47 2.13 2.28; N6 -1.58 1.80 2.27; C7 -1.89 3.17 1.99; H8 -2.87 3.46 2.40; H9 -1.11 3.87 2.34; C10 -3.34 0.44 1.72; H11 -2.94 -0.31 2.40; H12 -3.91 1.23 2.22; Si(s) 0.06 -0.05 0.00; Si(s) -1.92 3.34 0.03; Si(s) -3.81 0.00 0.01"}}, "run_times": ["a search for a fragment's poses with the learned potential PET-MAD (120 atoms): 960 s on 16 vCPUs (Intel Xeon).", "a search for a step's saddles with the learned potential PET-MAD (120 atoms): 657 s on 16 vCPUs (AMD EPYC).", "rev-vdW-DF2 search for a saddle and its ends in our DFT code, with the learned potential PET-MAD choosing the steps (120 atoms): 639 s on 16 vCPUs (AMD EPYC).", "rev-vdW-DF2 relaxation of a slab in our DFT code (108 atoms): 33 s on 16 vCPUs (AMD EPYC).", "rev-vdW-DF2 single point on a slab in our DFT code, with a search for lower electronic states, 3 runs (108 to 120 atoms): 26 to 432 s each on 16 vCPUs (AMD EPYC, Intel Xeon).", "r²SCAN+rVV10 single point on a slab in our DFT code, with a search for lower electronic states, 2 runs (108 to 120 atoms): 128 to 197 s each on 16 vCPUs (AMD EPYC).", "optB88-vdW single point on a slab in our DFT code, with a search for lower electronic states, 2 runs (108 to 120 atoms): 47 to 64 s each on 16 vCPUs (AMD EPYC).", "RPBE single point on a slab in our DFT code, with a search for lower electronic states, 2 runs (108 to 120 atoms): 45 to 51 s each on 16 vCPUs (AMD EPYC).", "searches for saddles and their ends with a learned potential, and not DFT (120 atoms): 22 s on one shared H100.", "rev-vdW-DF2 force constants of an adsorbate by finite differences in our DFT code, 2 runs (120 atoms): 615 to 763 s each on 16 vCPUs (AMD EPYC)."]}